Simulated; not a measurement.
{"formula": "Na2CdZn2O4", "space_group": "C2/m", "property": "Bader charges", "method": {"name": "r²SCAN, with Bader's analysis of the density", "program": "our DFT code", "known_error": "In our tests on over 100 crystals, our DFT code's and VASP's mean charges of an element differed by 0.01 e in the median, and by about 0.3 e at most, in perchlorates, where our DFT code's match a calculation with all the electrons."}, "notes": ["A Bader charge is not an oxidation state: in a salt it's usually smaller, and in an alloy it also counts how the atoms share the space.", "Our own script averages the atoms' charges, and gives any maximum of the density on a bond between two like atoms of a non-metal or metalloid to those atoms.", "The remaining notes are on the crystal's structure and ground state.", "The gap of an oxide of Zn, Cd, In or tetravalent Sn in r²SCAN is often half the real one."], "values": {"mean_charges_e": {"Na": 0.87, "Cd": 1.22, "Zn": 1.18, "O": -1.33}, "mean_basin_volumes_Å3": {"Na": 8.7, "Cd": 14.4, "Zn": 12.8, "O": 15.6}}, "structure": {"cell": {"a": 10.965, "b": 3.289, "c": 8.233, "beta": 125.98}, "sites": [["Na", "4i", 0.1865, 0, 0.8024], ["Cd", "2a", 0, 0, 0], ["Zn", "4i", 0.3673, 0, 0.6334], ["O", "4i", 0.2369, 0, 0.3401], ["O", "4i", 0.432, 0, 0.129]], "relaxed_in": "r²SCAN", "starting_structure": "a calculated one from the Alexandria database"}, "ground_state": {"method": "r²SCAN", "program": "our DFT code", "energy_above_hull_meV_per_atom": 24, "magnetic_order": "none"}, "run_times": {"this_property": ["Our DFT code, r²SCAN single point with Bader charges (9 atoms, 300 k-points): 15 s on 4 vCPUs (AMD EPYC)."]}}